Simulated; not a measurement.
{"what": "Modifying a surface, as before an etch: OH replaced by Cl, on Si(111), with one OH on each top Si atom", "coverage": "9 exchanges in the cell, which is 7.8 per nm², or 1 for each (1×1) cell of the unreconstructed face", "series": "The coverage changes, through 1, 3, 6 and 9 in the cell.", "method": "Plane-wave PAW DFT in our DFT code, with a smooth cutoff centred on 570 eV, a Γ-centred 3×3 mesh, a dipole correction, and Gaussian smearing of 0.02 eV, extrapolated to zero. Slabs and gases were relaxed in r²SCAN+rVV10. RPBE, rev-vdW-DF2 and HSE06 are single points on the r²SCAN+rVV10 structures and lattice, and of those only rev-vdW-DF2 has dispersion. The cell keeps the untreated lattice, so a modified layer can be strained. Energies have no zero-point, thermal or spin–orbit terms, and none is a barrier. Each slab's energy had a search for lower electronic states, spin-polarised ones included (a lighter one in HSE06). Each gas is the lowest of a few shapes, in each functional's own lowest spin, which needn't be the measured ground state.", "starting_surface": "H₁₈O₉Si₅₄, over 115.2 Å². The slab was cut from the bulk crystal, with 3 bilayers and an H-capped back. The lowest bilayer and its H are held. The best arrangements from annealing with the learned potential PET-MAD-S were at most 0.01 eV lower in DFT. The full, ordered layer is an idealised ending.", "search": "Basin hopping with short anneals, on the learned potentials PET-MAD-XS and PET-MAD-S (1.6), which have no spin, tried 18,280 structures, with the added atoms on the surface, in its bonds and beneath it. The lowest structures from other starting surfaces, at a lower coverage (repeated at other sites) and with other added elements were also tried here, first on a learned potential. The surface's own atoms could move, but none was added or lost beyond the exchange, which fixes only the net composition. A structure didn't count if a molecule had come off (but for a hydride that hydrogen bonds hold), if two like added atoms had bonded, if one lay among the held atoms, or if it stood over 6 Å above the starting top. Nor did one in which another OH had come apart, though that can be downhill by itself. DFT calculated 2 of them and relaxed 2, with PET-MAD-S choosing the optimiser's steps. The lowest in this cell needn't be the real surface's form, nor one that it can reach.", "known_errors": "This kind's check against measurements passed for structures, and missed for energies and levels. In r²SCAN+rVV10, 25 bond lengths of adatoms on metals, Si and Ge were off by a mean 1.3% (0.03 Å), and the commonest site was right in all 30 layers, though for I on Ni(100) the lowest structure was a rebuilt one, and not the measured overlayer. It overbound H, O, Cl and I on metals by a mean 12% of the bond to the free atom (0.41 eV in 14 cases, against a mark of 8%), and by 28% in the four with a halogen. On those 14, rev-vdW-DF2 erred by 12% and RPBE by 5%. They take the lowest calculated coverage, which can be below the measured one. In r²SCAN+rVV10, eight changes of a work function, ionisation energy or electron affinity were off by a mean 38% (0.51 eV, against a mark of 25%), and 11 of 12 measured signs were right. The largest error was 87% (2.6 eV), for O on diamond, where the search found a rebuilt layer that the real surface needn't have. No binding energy was checked on a semiconductor. Against nine measured enthalpies of reactions among main-group gases, the bare electronic energies were off by a mean 2% (0.16 eV) in r²SCAN+rVV10, 8% in RPBE, 5% in rev-vdW-DF2 and 2% in HSE06. Against four of tungsten's fluorides, which also lack spin–orbit coupling, r²SCAN+rVV10 overbound by a mean 7% (0.9 eV). Removal energies haven't been checked against measurements, and aren't etch rates. They can jump by several eV between coverages, with how well the hole heals. Of about 1,600 whose remaining atoms another calculation also reached, a fifth were over 10% lower with the rest in its lowest known form. RPBE's removal energies can be far below the others'. In one test each on Si, TiN and HfO₂, relaxing the slabs in RPBE at its own volume raised them by 1, 5 and 19% (up to 0.65 eV), which closed under a fifth of that difference. A second search, twice as hard and from another seed, ended over 0.05 eV a cell above or below the first in 3 of 78 plain overlayers, and in 33 of 76 rebuilt layers. Those 33 differed by a median 3% of the mean reaction energy (0.04 eV), and four by over 10%. On the same structures and one k-point, VASP differed from our DFT code by a mean 0.7% in both 173 reaction energies (0.01 eV) and 100 removal energies (0.03 eV).", "lowest_structure_in_r²SCAN+rVV10": "The added atoms lie on the surface, and break none of its back bonds.", "reaction_energies_eV (negative is downhill)": [{"reaction": "OH(surface) + HCl(g) → Cl(surface) + H₂O(g)", "mean_from_the_starting_surface": {"r²SCAN+rVV10": -0.14, "RPBE": -0.08, "rev-vdW-DF2": -0.15, "HSE06": -0.11}, "methods_on_its_sign": "they agree", "mean_from_6_to_9_in_the_cell": {"r²SCAN+rVV10": -0.09, "RPBE": -0.03, "rev-vdW-DF2": -0.11, "HSE06": -0.07}}, {"reaction": "OH(surface) + 1/2 Cl₂(g) → Cl(surface) + 1/2 O₂(g) + 1/2 H₂(g)", "mean_from_the_starting_surface": {"r²SCAN+rVV10": 1.39, "RPBE": 1.37, "rev-vdW-DF2": 1.41, "HSE06": 1.53}, "methods_on_its_sign": "they agree"}], "taking_off_an_atom": {"about": "The energy to take one atom of the surface into the gas, alone or with ligands from within 5 Å. PET-MAD-S ranked up to 12 unlike atoms that have enough within that reach, mostly with only their own and the nearest others, and DFT relaxed what the easiest of those left behind. That had no further search, so each value is an upper bound on its reaction's energy in this cell. A lone atom was taken from a modified site. Bonds and moves are net changes, since a like atom can drop into the hole. Only these products were tried.", "from_this_surface": [{"leaves_as": "SiCl(g)", "its_unpaired_electrons_in_r²SCAN+rVV10": 1, "energy_eV": {"r²SCAN+rVV10": 6.27, "RPBE": 4.87, "rev-vdW-DF2": 5.66, "HSE06": 6.06}, "methods_on_the_sign": "they agree", "bonds_cut": {"Si–Si": 3}, "its_ligands": "It had 1 of its 1 ligand already. For this product no atom was tried with its neighbours' ligands, which could cost less.", "atoms_tried": 1, "largest_move_of_the_rest_Å": 0.14, "doubts": ["Some of these results are doubtful; see the notes after them."], "notes_on_the_results": {"doubts": ["It has little or no gap in r²SCAN+rVV10, and the mesh was chosen for a slab with one."]}}, {"leaves_as": "SiCl₂(g)", "its_unpaired_electrons_in_r²SCAN+rVV10": 0, "energy_eV": {"r²SCAN+rVV10": 5.92, "RPBE": 4.11, "rev-vdW-DF2": 5.12, "HSE06": 5.54}, "methods_on_the_sign": "they agree", "bonds_cut": {"Si–Si": 3, "Si–Cl": 1}, "its_ligands": "It had 1 of its 2 ligands, and took 1 from other atoms.", "atoms_tried": 2, "largest_move_of_the_rest_Å": 0.55, "doubts": ["Some of these results are doubtful; see the notes after them."], "notes_on_the_results": {"doubts": ["It has little or no gap in r²SCAN+rVV10, and the mesh was chosen for a slab with one.", "In rev-vdW-DF2 the program warned of: uncompensated moments."]}}, {"leaves_as": "SiCl₄(g)", "its_unpaired_electrons_in_r²SCAN+rVV10": 0, "energy_eV": {"r²SCAN+rVV10": 6.4, "RPBE": 4.55, "rev-vdW-DF2": 6.02, "HSE06": 5.98}, "methods_on_the_sign": "they agree", "bonds_cut": {"Si–Si": 3, "Si–Cl": 3}, "its_ligands": "It had 1 of its 4 ligands, and took 3 from other atoms.", "atoms_tried": 1, "largest_move_of_the_rest_Å": 0.55, "doubts": ["Some of these results are doubtful; see the notes after them."], "notes_on_the_results": {"doubts": ["It has little or no gap in r²SCAN+rVV10, and the mesh was chosen for a slab with one.", "In RPBE the program warned of: uncompensated moments.", "In rev-vdW-DF2 the program warned of: uncompensated moments."]}}], "from_the_starting_surface": [{"leaves_as": "Si(g)", "its_unpaired_electrons_in_r²SCAN+rVV10": 2, "energy_eV": {"r²SCAN+rVV10": 7.1, "RPBE": 6.37, "rev-vdW-DF2": 6.67, "HSE06": 7.08}, "methods_on_the_sign": "they agree", "bonds_cut": {"Si–Si": 3, "Si–O": 1}, "net_bonds_gained_by_the_rest": {"Si–O": 1}, "atoms_tried": 2, "largest_move_of_the_rest_Å": 2.21}]}, "the_modified_layer": {"about": "All in r²SCAN+rVV10, as means over each group. For the surface's own atoms, two numbers are the values before and after the modification. Bonds are judged by distance. A back bond joins two of the starting surface's atoms, other than H and terminal groups, and counts as broken once it's 25% longer or another atom has gone into it. ICOHP (more negative for a stronger covalent bond, and not a bond energy) and the bond order ICOBI come from our DFT code's own, still provisional projection, and compare only between bonds of the same elements. Bader's charges are left out where their basins are in doubt. Löwdin's depend on the projection, and show only trends.", "added_atoms": [{"atoms": "9 Cl, bonded to 1 Si", "height_over_those_Å": 2.06, "Bader_charge_e": -0.75, "Löwdin_charge_e": -0.2, "Cl–Si": {"length_Å": 2.062, "ICOHP_eV": -7.13, "ICOBI": 0.91}}], "lowest_and_highest_added_atom_over_the_starting_top_Å": [-0.08, -0.08], "mean_distance_to_the_nearest_like_added_atom_Å": {"Cl": 3.84}, "the_surface's_atoms": [{"atoms": "9 Si, bonded to 1 Cl of the added atoms", "rise_Å": 0.0, "Bader_charge_e": [0.88, 0.71], "change_of_Löwdin_charge_e": -0.23, "back_bonds_an_atom": {"before": 3.0, "kept": 3.0}, "kept_back_bonds": {"to": "Si", "length_Å": [2.351, 2.349], "ICOHP_eV": [-5.62, -5.52], "ICOBI": [0.891, 0.897]}}], "broken_back_bonds_in_the_cell": 0}, "levels_eV": {"about": "The edges are the highest filled and lowest empty levels on the mesh, from the vacuum over the top face. The whole slab's are often states of its untreated back, so the upper half's take only levels with a third or more of their weight above about the starting slab's middle, and can jump by 1 eV or more as a level crosses that share. They are a thin slab's, which may be surface states, and aren't the bulk's ionisation energy or electron affinity.", "edges": {"r²SCAN+rVV10": {"before": {"whole_slab": [-4.36, -3.26], "upper_half": [-4.36, -3.26]}, "after": {"whole_slab": [-5.92, -4.73], "upper_half": [-5.92, -4.73]}}, "HSE06": {"before": {"whole_slab": [-4.7, -3.17], "upper_half": [-4.7, -3.17]}, "after": {"whole_slab": [-6.25, -4.63], "upper_half": [-6.25, -4.63]}}}, "rise_of_the_vacuum_level_over_the_held_atoms'_potential": {"r²SCAN+rVV10": 1.47, "RPBE": 1.41, "rev-vdW-DF2": 1.39, "HSE06": 1.46}}, "other_structures": {"others_that_r²SCAN+rVV10_relaxed_to_within_0.01_to_0.2_eV_a_cell": 0, "some_with_other_sites_or_bonds (which needn't be the next lowest)": [{"r²SCAN+rVV10_energy_above_this_one_eV_a_cell": 0.41, "added_atoms": "9 Cl bonded to 1 Si. Broken bonds of the surface's own: 9. New ones: 9."}]}, "structure": {"about": "Relaxed in r²SCAN+rVV10, in Cartesian Å, and without its 45 deepest atoms.", "cell": [[11.531, 0.0, 0.0], [-5.766, 9.986, 0.0], [0.0, 0.0, 30.0]], "added": ["Cl 5.76 7.77 12.60", "Cl 0.00 4.44 12.60", "Cl 9.61 1.11 12.60", "Cl -1.92 7.77 12.60", "Cl 7.69 4.44 12.60", "Cl 1.92 1.11 12.60", "Cl 1.92 7.77 12.60", "Cl 3.84 4.44 12.60", "Cl 5.77 1.11 12.60"], "others": ["Si 5.76 7.77 10.54", "Si 3.84 4.44 10.54", "Si 1.92 7.77 10.54", "Si 5.77 1.11 10.54", "Si 7.69 4.44 10.54", "Si 0.00 4.44 10.54", "Si -1.92 7.77 10.54", "Si 1.92 1.11 10.54", "Si 9.61 1.11 10.54", "Si 5.77 5.55 9.77", "Si 3.84 8.88 9.77", "Si -1.92 5.55 9.77", "Si -3.84 8.88 9.77", "Si 0.00 2.22 9.77", "Si 1.92 5.55 9.77", "Si 0.00 8.88 9.77", "Si 3.84 2.22 9.77", "Si 7.69 2.22 9.77"]}, "run_times": ["r²SCAN+rVV10 relaxation of the starting surface in our DFT code, with other functionals' single points (81 atoms): 417 s on 16 vCPUs (AMD EPYC).", "r²SCAN+rVV10 relaxations of a gas in our DFT code, with other functionals' single points, 9 runs (1 to 5 atoms): 29 to 800 s each on 8 vCPUs (AMD EPYC).", "r²SCAN+rVV10 relaxations with the treatment undone, in our DFT code (81 atoms): 620 s on 16 vCPUs (Intel Xeon).", "r²SCAN+rVV10 relaxations of the surfaces that products leave behind, in our DFT code, with other functionals' single points, 2 runs (67 to 80 atoms): 2,016 to 5,768 s each on 16 vCPUs (AMD EPYC).", "HSE06 single points in our DFT code, from r²SCAN+rVV10's states, 2 runs (70 to 80 atoms): 52 to 88 s each on one H100.", "basin hopping on the learned potentials PET-MAD-XS and PET-MAD-S (1.6), 2 runs (72 atoms): 1,265 to 1,523 s each on 16 vCPUs (Intel Xeon).", "r²SCAN+rVV10 relaxations of a coverage's candidates in our DFT code, with other functionals' single points (72 atoms): 660 s on 16 vCPUs (Intel Xeon).", "relaxations with a learned potential, and not DFT, 3 runs (72 atoms): 1 s each on one shared H100."]}